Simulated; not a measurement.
{"property": "charge levels of a point defect", "host": "wurtzite AlN", "formula": "AlN", "space_group": "P6_3mc", "defect": "B on a site of Al", "symbol": "B_Al", "method": "The defects' values and the gaps are calculated by DFT, and not measured. The main ones are the hybrid HSE06's, with PBE0's and r²SCAN's beside them where those were obtained. The program is the DFT code, a plane-wave PAW code, at 420 eV, with one mean-value k-point in each supercell. In every functional the cell is held at r²SCAN's lattice, and the host's sites and the distances between them are r²SCAN's. At each charge r²SCAN relaxed many starts in the small cell (sites, bonds made or broken, spins and random moves), and the best of those in the main cell. HSE06 then relaxed the best few at the charges that might be stable, with further starts where a carrier might settle on one atom. PBE0, whose gap is wider, relaxed HSE06's lowest states again. Charged cells have Kumagai and Oba's correction (Phys. Rev. B 89, 195205), by our own code, with the static permittivity. Band edges are the perfect crystal's in the same functional, a hybrid's from a coarse mesh plus r²SCAN's change to a fine one, and they aren't shifted to the measured gap. As a check of the size, r²SCAN's lowest structures were relaxed again in the large cell. There is no spin–orbit coupling, dispersion term or vibrational energy. Each run's spin is collinear and fixed. Open shells with no net spin were tried only on dangling bonds in a covalent crystal, or where some moments had turned over by themselves. Holes on separate anions were mostly tried only with parallel spins, so their net spin is undecided.", "known_error": "Against 60 measured levels of pairs, most of them in Si and none a deep one in an oxide, this method's HSE06 missed by 0.09 eV on average and by at most 0.42, so close levels or spins may be in the wrong order, and 14 of the 60 came out metastable or at or beyond a band's edge. Against 18 measured binding energies HSE06 missed by 0.21 eV on average and by at most 0.74, nearly always binding too strongly. Other functionals' values weren't checked against measurements. Levels in wide-gap oxides and nitrides are probably less sure, since they move with the share of exact exchange. The large cell moved about 95% of r²SCAN's levels and bindings by 0.09 eV or less, though it tends to move a layered host's further. Searching 61 defects again, with three times the random moves, found a lower state in HSE06 for 5 of them, by 0.2 to 0.5 eV, and at 7 of 183 stable charges.", "definitions": "Each charge has the lowest sites, shape and spin that were found for it, so a level may join states on unlike sites. Levels are thermodynamic. Stable charges, structures and unlabelled values are HSE06's. A level at or just beyond an edge is of a localised state, and may lie inside the real gap, above all where HSE06's is too narrow. Another functional's values are for the same charges, from its own valence band, and may lie outside its own gap. They're left out where no such state was obtained in it, or its lowest isn't counted. A state isn't counted if a carrier has over 30% of its weight spread on the far half of the atoms, so shallow, hydrogen-like levels are missing, and such a donor or acceptor shows as charged across the gap. Nor is one in which the host breaks down at an extreme charge, by joining its anions with more holes than the parts bring or by further atoms leaving their sites, though most that have a milder charge's shape do count, as do most pairs with v_O at +2. Such states weren't searched in full. A state's energy is its cell's less the perfect cell's, with its electrons exchanged at the valence band's top and no reservoir for its atoms. Its nearest atoms are in Å from its middle. An atom's moment is the spin in its share of the cell, which can be a neighbour's dangling bond's. A small v is a vacancy.", "notes_with_values_in_HSE06_unless_they_name_another_method": [], "band_gap_eV": {"HSE06": 5.6, "PBE0": 6.32, "r2SCAN": 4.88}, "stable_charges_in_HSE06": [1, 0], "charge_transition_levels": [{"transition": "(+1/0)", "above_valence_band_eV": {"HSE06": 0.54, "PBE0": 0.92, "r2SCAN": 0.04, "r2SCAN_in_the_large_cell": 0.04}, "below_conduction_band_in_HSE06_eV": 5.06}], "states": [{"method": "HSE06", "charge": 2, "stable_for_fermi_levels_eV": null, "net_spin_μB": 0, "structure": "One B lies 0.48 Å from a 4-fold site of Al, with 3 N at 1.53 Å.", "energy_eV": {"HSE06": 384.701}, "of_which_Kumagai_Oba_correction_eV": 0.623}, {"method": "HSE06", "charge": 1, "stable_for_fermi_levels_eV": [0.0, 0.54], "net_spin_μB": 1, "structure": "One B lies 0.52 Å from a 4-fold site of Al, with 3 N at 1.52 to 1.53 Å. Its largest moments, in μB, are 0.81 on N.", "energy_eV": {"HSE06": 383.732}, "of_which_Kumagai_Oba_correction_eV": 0.156, "nearest_atoms": ["B 0.00 0.00 0.00", "N 0.35 0.20 1.47", "N -0.97 0.97 -0.67", "N 0.35 -1.33 -0.67", "N 2.21 1.28 -0.87"], "next_state_found": {"method": "HSE06", "higher_by_eV": {"HSE06": 0.02}, "net_spin_μB": 1, "structure": "One B lies 0.49 Å from a 4-fold site of Al, with 3 N at 1.53 to 1.54 Å. Its largest moments, in μB, are 0.78 on N."}}, {"method": "HSE06", "charge": 0, "stable_for_fermi_levels_eV": [0.54, 5.6], "net_spin_μB": 0, "structure": "One B lies on a 4-fold site of Al, with 4 N at 1.66 to 1.67 Å.", "energy_eV": {"HSE06": 384.272}, "of_which_Kumagai_Oba_correction_eV": 0, "nearest_atoms": ["B 0.00 0.00 0.00", "N 0.00 0.00 1.66", "N 0.00 1.58 -0.55", "N -1.37 -0.79 -0.55", "N 1.37 -0.79 -0.55"]}, {"method": "HSE06", "charge": -1, "stable_for_fermi_levels_eV": null, "net_spin_μB": 1, "structure": "One B lies 0.73 Å from a 4-fold site of Al, with 3 N at 1.59 to 1.60 Å. Its largest moments, in μB, are 0.47 on B.", "energy_eV": {"HSE06": 390.298}, "of_which_Kumagai_Oba_correction_eV": 0.249}, {"method": "HSE06", "charge": -2, "stable_for_fermi_levels_eV": null, "net_spin_μB": 0, "structure": "One B lies 0.91 Å from a 4-fold site of Al, with 3 N at 1.66 to 1.67 Å and 2 Al at 2.20 to 2.21 Å.", "energy_eV": {"HSE06": 395.838}, "of_which_Kumagai_Oba_correction_eV": 0.898}], "search": {"charges_tried": [-4, -3, -2, -1, 0, 1, 2, 3, 4], "r2SCAN_relaxations_in_the_small_cell": 558, "r2SCAN_relaxations_in_the_main_cell": 47, "HSE06_relaxations": 15}, "host_crystal": {"lattice": "relaxed in r²SCAN", "primitive_cell_Å": ["3.1066 0.0000 0.0000", "-1.5533 2.6904 0.0000", "0.0000 0.0000 4.9785"], "atoms_Å": ["Al 0.0000 1.7936 0.0010", "Al 1.5533 0.8968 2.4902", "N 0.0000 1.7936 1.9008", "N 1.5533 0.8968 4.3900"], "static_permittivity_in_r2SCAN_xx_yy_zz": [7.7, 7.7, 9.1], "supercells": {"small": {"atoms": 72, "nearest_image_Å": 9.6}, "main": {"atoms": 160, "nearest_image_Å": 12.4, "matrix": [[-4, 0, 0], [1, -2, 2], [2, 5, 0]], "k_point": [0.188, 0.145, 0.25]}, "large": {"atoms": 320, "nearest_image_Å": 15.9}}}, "run_times": ["search of many r²SCAN relaxations, four at a time, in the small cell, 9 runs (72 atoms): 289 to 1,074 s each on 16 vCPUs (AMD EPYC).", "r²SCAN relaxation, in the main cell, 48 runs: 26 to 169 s each on 8 vCPUs (AMD EPYC).", "HSE06 band edges, in the primitive cell (4 atoms): 8 s on 32 vCPUs (AMD EPYC).", "r²SCAN band edges, in the primitive cell, 2 runs (4 atoms): 6 to 10 s each on 32 vCPUs (AMD EPYC).", "HSE06 relaxation, in the main cell, 16 runs: 5 to 16 s each on one H100.", "r²SCAN relaxation, in the large cell: 29 s on 32 vCPUs (AMD EPYC).", "r²SCAN relaxation, in the large cell, 4 runs: 4 to 7 s each on one H100.", "PBE0 relaxation, in the main cell, 5 runs: 4 to 7 s each on one H100.", "PBE0 band edges, in the primitive cell (4 atoms): 9 s on 32 vCPUs (AMD EPYC)."]}